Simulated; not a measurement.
{"formula": "CaFe2Ni3", "space_group": "P6/mmm", "property": "relaxed structure and formation energy", "method": {"name": "r²SCAN", "program": "dft", "known_error": "On magnetic metals in our tests, it missed measured formation enthalpies by 0.08 eV per atom and volumes by 2% on average. Its competing phases and elements may have used any of our builds. Put on one zero, their energies agreed within 0.13 meV per atom in nine of ten, but about one magnetic run in fifty ended in another state."}, "notes": ["A learned potential took the relaxation's first steps, and DFT finished it. No distortion of lower symmetry was looked for, except any that an order of spins or orbitals brings, so the crystal may be unstable against one.", "The hull is built from a list of measured and predicted phases of these elements, in the same method. Most of those were relaxed by a learned potential and then loosely by DFT, which in a few left the potential's cell as it was.", "In our tests the cohesive energies of 22 transition metals missed by 0.4 eV per atom on average, and a compound carries its elements' errors in proportion.", "The states at the Fermi level are averaged over about 0.1 eV.", "Our list of phases has no other structure of this formula, so none was compared.", "r²SCAN puts the magnetic metals Cr, Fe and Co too low in energy beside many of their compounds, so one that has been made can seem unstable, most of all where that element is among its competing phases. In our tests, the formation energies of CoSb, Co₂P, Zr₂Co, HfCo₂, FeGe, FeSi and Cr₃Si lay about 0.1 to 0.2 eV per atom above measured ones, but those of Pt's alloys with Cr or Fe (CrPt₃, FePt, FePt₃ and Fe₃Pt) lay about as far below.", "r²SCAN can give a metal moments that are too large, or that the real one lacks, and can choose the wrong order."], "values": {"formation_energy_eV_per_atom": -0.077, "energy_above_hull_meV_per_atom": 31, "cohesive_energy_eV_per_atom": 4.31, "band_gap_eV": 0.0, "states_at_fermi_level_per_eV_per_atom": 0.37, "unenhanced_sommerfeld_coefficient_mJ_per_K2_per_mol_of_atoms": 0.86, "density_g_per_cm3": 6.39, "volume_Å3_per_atom": 14.19, "magnetic_order": "ferromagnetic", "kind_of_order_is_decided_in_this_method": true, "net_moment_μB_per_formula_unit": 7.5, "dimensions_of_bonding": 3, "is_polar": false, "nearest_neighbours_Å": {"Fe–Ni": 2.41, "Ca–Fe": 2.93}, "neighbours": {"Ca": "6 Fe at 2.93 Å and 12 Ni at 3.18 Å", "Fe": "6 Ni at 2.41 Å, 3 Ca at 2.93 Å and 3 Fe at 2.93 Å", "Ni": "4 Fe at 2.41 Å, 4 Ni at 2.54 Å and 4 Ca at 3.18 Å [icosahedron]"}, "shortest_distances_of_other_pairs_Å": {"Ca–Ca": 3.82}, "lowest_mixture_of_other_formulas": [{"formula": "FeNi", "space_group": "P4/mmm", "share_of_atoms": 0.667, "formation_energy_eV_per_atom": -0.105, "structure_is_from": "the Materials Project"}, {"formula": "CaNi", "space_group": "R-3m", "share_of_atoms": 0.333, "formation_energy_eV_per_atom": -0.114, "structure_is_from": "Alexandria"}], "energy_above_that_mixture_meV_per_atom": 31}, "structure": {"cell": {"a": 5.076, "c": 3.816}, "sites": [["Ca", "1a", 0, 0, 0], ["Fe", "2c", "1/3", "2/3", 0], ["Ni", "3g", 0.5, 0, 0.5]], "relaxed_in": "r²SCAN", "before_relaxation": {"source": "a calculated one from the Alexandria database", "space_group": "P6/mmm", "cell": {"a": 5.068, "c": 3.883}, "sites": [["Ca", "1a", 0, 0, 0], ["Fe", "2c", "1/3", "2/3", 0], ["Ni", "3g", 0.5, 0, 0.5]]}}, "notes_on_the_results": {"notes": ["The formation energy is relative to fcc Ca, ferromagnetic bcc Fe and ferromagnetic fcc Ni."]}, "run_times": {"relaxation_and_ground_state": ["The learned potential PET-OMat, first guess at the structure, which DFT may not use (6 atoms): 7 s on 4 vCPUs (AMD EPYC).", "r²SCAN single point, 15 runs: from 6 s (6 atoms, 441 k-points, light settings) to 40 s (12 atoms, 216 k-points, spin-polarised, light settings) on 4 vCPUs (Intel Xeon), summing to 4.8 min.", "r²SCAN single point, 2 runs (spin-polarised): 39 s (24 atoms, 108 k-points, light settings) and 49 s (12 atoms, 504 k-points) on 16 vCPUs (Intel Xeon).", "r²SCAN relaxation, 3 runs (spin-polarised): from 11 s (6 atoms, 640 k-points, 4 steps) to 28 s (12 atoms, 210 k-points, 5 steps) on 16 vCPUs (Intel Xeon), summing to 62 s.", "r²SCAN single point with band energies (6 atoms, 1,300 k-points, bands at 213 k-points, spin-polarised): 20 s on 16 vCPUs (Intel Xeon).", "Together these used 65 vCPU-minutes."]}}